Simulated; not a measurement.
{"formula": "AgInTe2", "space_group": "I-42d", "property": "electric field gradients and quadrupole couplings", "method": {"name": "r²SCAN+rVV10", "program": "dft", "known_error": "In our tests on 74 crystals, 83 quadrupole couplings of various elements lay typically 10% from the measured ones, and within 25% four times in five, though small ones can be far off."}, "notes": ["The gradients are for atoms at rest. Vzz is the tensor's principal value of largest size. A coupling is the size of eQVzz/h, for the isotope's tabulated quadrupole moment Q (Stone, IAEA, INDC(NDS)-0833, 2021).", "Spin–orbit coupling is left out, which can move the gradients at and beside In and Te. In our tests it moved some heavy elements' by next to nothing, and Bi's in Bi₂Se₃ by over half.", "The remaining notes are on the crystal's structure and ground state.", "r²SCAN+rVV10 puts Cu's and Ag's filled d levels too high, so such a compound's gap is typically 0.6 to 1.1 eV too narrow, and can close.", "With spin–orbit coupling a gap in r²SCAN+rVV10 is usually too narrow, so it needn't be nearer the real one than the gap without."], "structure": {"cell": {"a": 6.481, "c": 12.74}, "sites": [["Ag", "4a", 0, 0, 0], ["In", "4b", 0, 0, 0.5], ["Te", "8d", 0.2459, 0.25, 0.125]], "relaxed_in": "r²SCAN+rVV10", "starting_structure": "a measured one from the Crystallography Open Database"}, "values": {"sites": {"Ag": {"Vzz_1e21_V_per_m2": 1.1, "asymmetry": 0.0}, "In": {"Vzz_1e21_V_per_m2": -0.069, "asymmetry": 0.0, "Vzz_axis": "along c", "isotope": "115In", "quadrupole_coupling_size_MHz": 1.28, "highest_NQR_line_MHz": 0.213}, "Te": {"Vzz_1e21_V_per_m2": -25.5, "asymmetry": 0.7}}}, "ground_state": {"method": "r²SCAN+rVV10", "program": "dft", "energy_above_hull_meV_per_atom": 0, "magnetic_order": "none"}, "notes_on_the_results": {"notes": ["By Löwdin's projections, In's p orbital along the axis of Vzz holds 0.57 electrons, and the two across it 0.57 each on average. These counts move charge from anions to cations, so they compare only between sites with like neighbours, and to about 0.03 electron. So small an imbalance says little about the gradient."]}, "run_times": {"this_property": ["r²SCAN+rVV10 single point with electric field gradients (8 atoms, 147 k-points): 20 s on 4 vCPUs (AMD EPYC).", "r²SCAN+rVV10 single point (8 atoms, 147 k-points): 36 s on 4 vCPUs (Intel Xeon).", "Together these used 3.7 vCPU-minutes."]}}